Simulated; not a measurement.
{"formula": "Ba6Bi3P", "space_group": "P2_1/c", "property": "effective masses", "method": {"name": "r²SCAN+rVV10 without spin–orbit coupling or phonons, as the bare bands' conductivity masses, averaged over each edge's carriers at 300 K", "program": "The DFT code and BoltzTraP2 26.3.1", "known_error": "Without spin–orbit coupling, masses in compounds of Tl, Pb, Bi, Po or At can be far off, and in our tests on two lead chalcogenides were about four times the measured ones or more."}, "notes": ["A carrier's mass is the harmonic mean over directions.", "The distance to the next band is the least at one k-point, among the states within 0.1 eV of the edge.", "Spin–orbit coupling on its heavy atoms can change the masses markedly.", "Spin–orbit coupling splits a degenerate valence top, and can make the holes' density-of-states mass lighter.", "Coordinates of k are in the reciprocal axes of the conventional cell.", "The remaining notes are on the crystal's structure and ground state.", "The ground state's two gaps alone don't show whether spin–orbit coupling has inverted the bands.", "Without spin–orbit coupling, the gap in r²SCAN+rVV10 of a compound of Pb, Bi or Po can be far wider than the real one, as it is in PbTe and Bi₂Te₃.", "With spin–orbit coupling a gap in r²SCAN+rVV10 is usually too narrow, unless the bands are inverted, so it needn't be nearer the real one than the gap without."], "caution": "Some of these results are doubtful; see the notes after them.", "values": {"electron_mass_mₑ": 0.21, "electron_masses_by_direction_mₑ": {"at 6° from [10−1]": 0.19, "along b": 0.21, "at 25° from the normal to the bc plane": 0.23}, "electron_density_of_states_mass_mₑ": 0.2, "effective_density_of_conduction_states_at_300_K_per_cm3": 2.2e+18, "conduction_bottom_at": "Γ", "distance_to_the_next_conduction_band_eV": 0.62, "hole_mass_mₑ": 2.9, "hole_masses_by_direction_mₑ": {"along b": 2.6, "along c": 2.7, "normal to the bc plane": 3.4}, "hole_density_of_states_mass_mₑ": 5.4, "effective_density_of_valence_states_at_300_K_per_cm3": 3.1e+20, "valence_top_at": "zone-boundary point k = (0.5, 0.5, −0.5)", "distance_to_the_next_valence_band_eV": 0.0}, "structure": {"cell": {"a": 8.452, "b": 9.137, "c": 14.662, "beta": 125.08}, "sites": [["Ba", "4e", 0.1306, 0.1784, 0.4348], ["Ba", "4e", 0.2578, 0.6986, 0.4299], ["Ba", "4e", 0.4022, 0.069, 0.2613], ["Bi", "2a", 0, 0, 0], ["Bi", "4e", 0.221, 0.0812, 0.7491], ["P", "2d", 0.5, 0, 0.5]], "relaxed_in": "r²SCAN+rVV10", "starting_structure": "a calculated one from the Alexandria database"}, "ground_state": {"method": "r²SCAN+rVV10", "program": "dft", "energy_above_hull_meV_per_atom": 51, "magnetic_order": "none"}, "notes_on_the_results": {"notes": ["The valence band comes within 0.02 eV of its top at Γ too.", "Two bands meet at the valence top, to within 5 meV.", "Spin–orbit coupling may invert these bands, which would make these masses false."]}, "run_times": {"this_property": ["r²SCAN+rVV10 single point with band energies, 6 runs (20 atoms, 24 k-points): from 20 s (bands at 22 k-points) to 1.9 min (bands at 320 k-points) on 16 vCPUs (AMD EPYC), summing to 6.7 min.", "BoltzTraP2, band interpolation and Boltzmann transport (20 atoms, 9 bands, 512 irreducible k-points): 10 s on 4 vCPUs (AMD EPYC).", "Together these used 1.8 vCPU-hours."]}}